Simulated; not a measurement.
{"formula": "Co3O5F", "space_group": "P2/m", "property": "relaxed structure and formation energy", "method": {"name": "r²SCAN+U (U = 2.3 eV on Co)", "program": "dft", "known_error": "On oxides and halides with a U in our tests, it missed measured formation enthalpies by 0.03 eV per atom and volumes by 1% on average. Its competing phases and elements may have used any of our builds. Put on one zero, their energies agreed within 0.13 meV per atom in nine of ten, but about one magnetic run in fifty ended in another state."}, "notes": ["A learned potential took the relaxation's first steps, and DFT finished it. No distortion of lower symmetry was looked for, except any that an order of spins or orbitals brings, so the crystal may be unstable against one.", "The hull is built from a list of measured and predicted phases of these elements, in the same method. Most of those were relaxed by a learned potential and then loosely by DFT, which in a few left the potential's cell as it was.", "The energies of the metals with a U, and of O₂, F₂ and Cl₂, each have a shift that is fitted to measured formation enthalpies.", "In our tests on fluorides of Cr and Co, the method favoured the metal's higher valence by about 0.2 eV per metal atom, which bears on the energy above the hull.", "The states at the Fermi level are averaged over about 0.1 eV.", "A label such as Co1 counts that element's sites, in the structure's order.", "The formation energy is relative to Co's fitted energy, O₂'s fitted energy and F₂'s fitted energy.", "r²SCAN+U can choose the wrong magnetic order, or give one to a crystal that really has none."], "caution": "Some of these results are doubtful; see the notes after them.", "structure": {"cell": {"a": 4.396, "b": 2.843, "c": 12.607, "beta": 91.27}, "sites": [["Co", "1a", 0, 0, 0], ["Co", "1h", 0.5, 0.5, 0.5], ["Co", "2m", 0.0197, 0, 0.6608], ["Co", "2n", 0.4824, 0.5, 0.8394], ["O", "2m", 0.3262, 0, 0.4264], ["O", "2m", 0.3317, 0, 0.7601], ["O", "2m", 0.3373, 0, 0.0887], ["O", "2n", 0.1582, 0.5, 0.9257], ["O", "2n", 0.1796, 0.5, 0.5894], ["F", "2n", 0.1683, 0.5, 0.2596]], "relaxed_in": "r²SCAN+U (U = 2.3 eV on Co)", "before_relaxation": {"source": "a calculated one from the Materials Project", "space_group": "P2/m", "cell": {"a": 4.514, "b": 2.911, "c": 13.539, "beta": 93.01}, "sites": [["Co", "1a", 0, 0, 0], ["Co", "1h", 0.5, 0.5, 0.5], ["Co", "2m", 0.0228, 0, 0.6566], ["Co", "2n", 0.4762, 0.5, 0.842], ["O", "2m", 0.3031, 0, 0.4365], ["O", "2m", 0.3081, 0, 0.7697], ["O", "2m", 0.313, 0, 0.0993], ["O", "2n", 0.18, 0.5, 0.9378], ["O", "2n", 0.2171, 0.5, 0.5952], ["F", "2n", 0.1875, 0.5, 0.2699]]}}, "values": {"formation_energy_eV_per_atom": -1.071, "energy_above_hull_meV_per_atom": 171, "band_gap_eV": 0.0, "states_at_fermi_level_per_eV_per_atom": 0.26, "unenhanced_sommerfeld_coefficient_mJ_per_K2_per_mol_of_atoms": 0.61, "density_g_per_cm3": 5.81, "volume_Å3_per_atom": 8.75, "magnetic_order": "ferromagnetic", "kind_of_order_is_decided_in_this_method": true, "net_moment_μB_per_formula_unit": 2.0, "dimensions_of_bonding": 3, "is_polar": false, "nearest_neighbours_Å": {"Co–O": 1.81, "Co–F": 1.94}, "neighbours": {"Co1 and Co2": "6 O at 1.82 to 1.85 Å [CoO₆ octahedron, angles 79 to 101°]", "Co3": "4 O (2 at 1.83, 1 at 1.84 and 1 at 1.86 Å) and 2 F at 1.94 Å [CoO₄F₂ octahedron, angles 82 to 102°]", "Co4": "5 O (1 at 1.81 and 4 at 1.85 Å) and 1 F at 2.00 Å [CoO₅F octahedron, angles 80 to 100°]", "O1, O2, O3 and O4": "3 Co at 1.81 to 1.86 Å", "O5": "3 Co (1 at 1.82 and 2 at 1.83 Å)", "F": "3 Co (2 at 1.94 and 1 at 2.00 Å)"}, "shortest_distances_of_other_pairs_Å": {"Co–Co": 2.84}, "lowest_mixture_of_other_formulas": [{"formula": "Co3O4", "space_group": "Fd-3m", "share_of_atoms": 0.648, "formation_energy_eV_per_atom": -1.309, "structure_is_from": "the Materials Project"}, {"formula": "O2", "share_of_atoms": 0.185}, {"formula": "CoF2", "space_group": "P4_2/mnm", "share_of_atoms": 0.167, "formation_energy_eV_per_atom": -2.363, "structure_is_from": "the Materials Project"}], "energy_above_that_mixture_meV_per_atom": 171}, "notes_on_the_results": {"notes": ["Through their 6 O, Co1 and Co2 each share edges with 2 Co, and corners with 8 Co (Co–O–Co 128 to 129°). Through its 4 O and 2 F, Co3 shares edges with 2 Co, and corners with 8 Co (Co–O/F–Co 128 to 132°). Through its 5 O and 1 F, Co4 shares edges with 2 Co, and corners with 8 Co (Co–O/F–Co 128 to 132°).", "Another structure of this formula, one from the Materials Project in space group Pmn2_1, lies 1 meV per atom below the crystal, which counts as a tie, and has nearly the same volume.", "Occupations of the d shells' natural orbitals, out of 1 for each spin, with U = 2.3 eV on Co: Co1, majority 1.00, 0.99, 0.98, 0.45, 0.43 and minority 0.98, 0.89, 0.62, 0.43, 0.38; Co2, majority 1.00, 0.99 × 2, 0.48, 0.47 and minority 0.99, 0.92, 0.50, 0.41, 0.38; Co3, majority 0.99 × 3, 0.37, 0.31 and minority 0.99, 0.97, 0.90, 0.36, 0.30; Co4, majority 0.99 × 2, 0.98, 0.38, 0.35 and minority 0.98, 0.91, 0.87, 0.38, 0.34.", "The electrons with a U may settle in several states, and this is the lowest that a search found in this cell.", "It has no gap, as the valence and conduction bands overlap, by at least 0.50 eV.", "The crystal comes out as a metal with its U, which suits insulators: a U favours moments, and an order of charges or orbitals that would open a gap can be missed."]}, "run_times": {"relaxation_and_ground_state": ["The learned potential PET-OMat, first guess at the structure, which DFT may not use (18 atoms): 11 s on 4 vCPUs (Intel Xeon).", "r²SCAN+U single point (18 atoms, 60 k-points, spin-polarised): 50 s on 4 vCPUs (AMD EPYC).", "r²SCAN+U single point, 4 runs (spin-polarised, light settings): from 21 s (18 atoms, 168 k-points) to 2.4 min (36 atoms, 84 k-points) on 16 vCPUs, summing to 3.8 min.", "r²SCAN+U search for the lowest filling of the orbitals, 4 runs (18 atoms, 18 k-points, spin-polarised, light settings): 25 s to 13 min each on 4 vCPUs (AMD EPYC), summing to 23 min.", "r²SCAN+U single point, 27 runs (18 atoms): from 11 s (30 k-points, spin-polarised, light settings) to 27 s (60 k-points, spin-polarised) on 4 vCPUs (AMD EPYC), summing to 8.8 min.", "r²SCAN+U single point, 54 runs (spin-polarised): from 9 s (18 atoms, 168 k-points, light settings) to 76 s (18 atoms, 540 k-points) on 16 vCPUs, summing to 26 min.", "r²SCAN+U relaxation, 11 runs (spin-polarised): from 21 s (18 atoms, 224 k-points, 3 steps) to 10 min (18 atoms, 252 k-points, 15 steps) on 16 vCPUs, summing to 23 min.", "r²SCAN+U single point with band energies, 5 runs (18 atoms, 546 k-points, spin-polarised): from 22 s (bands at 19 k-points) to 43 s (bands at 393 k-points) on 16 vCPUs (AMD EPYC), summing to 2.6 min.", "Together these used 17 vCPU-hours."]}}